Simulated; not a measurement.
{"formula": "C4H6HgN8", "space_group": "I4_1/a", "property": "surface energy and band edges", "of": {"face": "(1 0 0)", "termination": "half a plane of N, with CH at 0.17 Å beneath it as cut"}, "method": {"name": "r²SCAN+rVV10 on a slab, with HSE06 for the band edges that are marked so", "program": "dft", "known_error": "In our tests on ten faces, ionisation energies were on average 0.4 eV off in HSE06 and 0.8 in r²SCAN, and up to 1.1 and 1.7 too low (MgO), and seven faces' affinities 0.3 and 0.4 eV off on average, and up to 0.9 and 1.2; the surface energy is untested."}, "notes": ["The band edges are the crystal's own, and leave out the face's states in the gap.", "The cut leaves half of one plane on each side, and a face that ends in a whole plane can have very different values.", "The slab is bare and stoichiometric. A learned potential (PET-OMat) chose its cut and starting positions, from which r²SCAN+rVV10 relaxed it, with its middle held. A reconstruction may have been missed.", "The values leave out spin–orbit coupling.", "The remaining notes are on the crystal's structure and ground state.", "The gap in r²SCAN+rVV10 is typically 20 to 30% too narrow, by our tests."], "caution": "Some of these results are doubtful; see the notes after them.", "values": {"surface_energy_J_per_m2": 0.47, "ionisation_energy_eV": 6.95, "electron_affinity_eV": 2.81, "ionisation_energy_hse06_eV": 7.69, "electron_affinity_hse06_eV": 2.28, "gap_at_face_eV": 1.82, "filled_surface_states_above_valence_top_eV": 2.32, "tensile_surface_stress_averaged_over_directions_N_per_m": 0.1, "outer_atoms_move_out_from_slab_middle_A": {"N": {"least": -0.26, "greatest": -0.05}}}, "structure": {"origin_choice": 2, "cell": {"a": 11.576, "c": 12.127}, "sites": [["Hg", "4a", 0, 0.25, 0.125], ["Hg", "4b", 0, 0.25, 0.625], ["C", "16f", 0.015, 0.0126, 0.2748], ["C", "16f", 0.1019, 0.0557, 0.3536], ["N", "16f", 0.0291, 0.4282, 0.1907], ["N", "16f", 0.0318, 0.0927, 0.7268], ["N", "16f", 0.1028, -0.0016, 0.8633], ["N", "16f", 0.1046, 0.0971, 0.8139], ["H", "16f", 0.1095, 0.1491, 0.3457], ["H", "16f", 0.0772, 0.0343, 0.4379], ["H", "16f", 0.1865, 0.0177, 0.3372]], "relaxed_in": "r²SCAN+rVV10", "starting_structure": "a measured one from the Crystallography Open Database", "slab": {"atoms": 228, "thickness_A": 17.4, "surface_cell": {"a": 11.58, "b": 12.13, "gamma": 90.0}}}, "ground_state": {"method": "r²SCAN+rVV10", "program": "dft", "energy_above_hull_meV_per_atom": 317, "magnetic_order": "none"}, "notes_on_the_results": {"notes": ["Relaxing moves H atoms by up to 2.5 Å, so the values are of a face that has rearranged, and may no longer end as it was cut.", "The face's states suggest that broken C–N and N–N bonds are left dangling, and a face that rebonds can have a far lower energy and other band edges.", "The cut breaks 2.8 C–N (1.33 Å) and 2.8 N–N (1.29 to 1.35 Å) bonds per nm², for the two new faces together.", "Another cut of this face, which the learned potential puts about as low or lower, wasn't calculated to the end or failed a check.", "The remaining notes are on the crystal's structure and ground state.", "Its cell's c ends 8% shorter than in the measured structure from which it began, which is beyond the usual error."]}, "run_times": {"this_property": ["The learned potential PET-OMat, first guess at the structure, which DFT may not use (76 atoms): 24 s on 4 vCPUs (Intel Xeon).", "The learned potential PET-OMat, screening and relaxations of candidate slabs, 6 runs: from 12 s (at most 128 atoms) to 26 min (at most 200 atoms, 4 faces) on 16 vCPUs, summing to 59 min.", "r²SCAN+rVV10 relaxation in a fixed cell, 6 runs (4 k-points, cell with vacuum): from 95 s (152 atoms, 13 steps) to 11 min (228 atoms, 16 steps) on 16 vCPUs, summing to 29 min.", "r²SCAN+rVV10 single point, 14 runs: from 11 s (76 atoms, 16 k-points) to 5.1 min (228 atoms, 25 k-points, cell with vacuum) on 16 vCPUs, summing to 16 min.", "r²SCAN+rVV10 single point with band energies, 4 runs: from 7 s (76 atoms, 2×2×2 k-mesh, bands at 1 k-point) to 2.4 min (228 atoms, 4 k-points, bands at 14 k-points, cell with vacuum) on 16 vCPUs (AMD EPYC), summing to 6.8 min.", "HSE06 single point with band energies (76 atoms, 2×2×2 k-mesh, bands at 1 k-point): 24 s on 32 vCPUs (AMD EPYC).", "HSE06 single point, 2 runs (152 atoms, cell with vacuum): 2.1 min (2 k-points) and 4.7 min (4 k-points) on 16 vCPUs (AMD EPYC).", "Together these used 32 vCPU-hours.", "These runs were for 4 cuts of its faces together."]}}